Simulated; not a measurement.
{"formula": "MgPd2Zn10", "space_group": "Fmmm", "property": "optical response and colour of a metal", "method": {"name": "r²SCAN", "program": "dft", "known_error": "In our tests on 21 metals, its reflectance near 633 nm missed the measured one by 4 percentage points in the median, but by 19 to 28 in copper, TiN and AuAl₂, and in an earlier test by 38 in VN."}, "notes": ["The spectrum is that of independent particles, without local fields or spin–orbit coupling. The free electrons' damping isn't calculated, but taken as 0.1 eV. The transitions between bands are smeared by 0.1 eV, and their lifetimes, which would smooth peaks and dips, are left out.", "A reflectance is a flat surface's at normal incidence, and the colour is that of its mirror reflection in daylight. They and ε are means over polarisations. The film is free-standing and has that mean ε, and the sunlight is AM1.5G. The sphere is far smaller than the wavelength, and a value for a range is a mean over photon energy.", "The lowest plasmon is taken as the first energy at which ε₁ rises through zero with an ε₂ under 2, or under 5 if that zero is sharp. The strongest peak of energy loss can lie far higher. Over 8 eV ε₁ often grazes zero, so the plasmon can be many eV wide, and another zero could have counted. Its energy hasn't been tested against measurement."], "structure": {"cell": {"a": 5.346, "b": 12.166, "c": 12.208}, "sites": [["Mg", "4a", 0, 0, 0], ["Pd", "8d", 0.25, 0, 0.25], ["Zn", "8e", 0.25, 0.25, 0], ["Zn", "16m", 0, 0.1098, 0.3918], ["Zn", "16m", 0, 0.1708, 0.1751]], "relaxed_in": "r²SCAN", "starting_structure": "a calculated one from the Alexandria database"}, "values": {"unscreened_plasma_energy_of_free_electrons_eV": 5.97, "least_unscreened_plasma_energy_over_polarisations_eV": 5.82, "polarisation_of_plasmon_and_onset": "none, as they are those of the mean ε", "lowest_plasmon_eV": 11.51, "interband_onset_eV": null, "reflectance_percent": {"450 nm": 71, "550 nm": 74, "633 nm": 76, "650 nm": 77}, "permittivity_at_633_nm": {"ε1": -21, "ε2": 20}, "interband_ε2": {"0.5 eV": 141, "0.75 eV": 107, "1 eV": 68, "1.25 eV": 41, "1.5 eV": 31, "2 eV": 19, "3 eV": 9.9, "5 eV": 3.8}, "plasmonic_quality_−ε1/ε2_at_633_nm": 1.1, "colour_CIELAB": {"L*": 89, "a*": 1, "b*": 3, "C*": 3}, "sunlight_absorbed_by_an_opaque_piece_percent": 22, "daylight_through_a_10_nm_film_percent": 20, "width_of_hyperbolic_range_eV": 0.0, "absorption_of_a_small_sphere_in_water_um2_per_um3": {"400 to 700 nm": 12, "700 to 1350 nm": 2.2}, "mean_interband_ε2_from_800_to_2500_nm": 72}, "ground_state": {"method": "r²SCAN", "program": "dft", "energy_above_hull_meV_per_atom": 102, "magnetic_order": "none"}, "notes_on_the_results": {"notes": ["The free electrons' plasma energy is 5.97 eV (6.1 along a, 5.8 along b and 6.0 along c). With the transitions between bands, the lowest plasmon lies at 11.51 eV, where the mean ε₁ rises through zero and ε₂, with the free electrons' part, is 1.1.", "The mean ε₂ of the transitions between bands is already over 1 at 0.3 eV, the lowest energy that is looked at, so no onset is given. A clear window, in which it stays under 1 just above the plasmon, is looked for only where the plasmon lies under 5 eV.", "At 633 nm, depending on the polarisation, it reflects 75% along a, 76% along b and 78% along c, a contrast of 3 points.", "The absorption of a small sphere of it in water has no strong, clear peak between 0.5 and 5 eV, but rises to 133 μm² per μm³ by 5 eV. The sphere's plasmon needs ε₁ near −3.5 and a small ε₂."]}, "run_times": {"this_property": ["r²SCAN single point with independent-particle optics (13 atoms, 375 k-points, 156 bands, k·p interpolation between the k-points): 6.8 min on 4 vCPUs (Intel Xeon)."]}}